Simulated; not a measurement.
{"material": "P6/mmm HfB₂(10-11) on Imma BaAg₂(112)", "family": "joints between two conductors", "design": {"substrate": "BaAg2", "film": "HfB2", "fit": 1}, "method": "One abrupt interface between two stoichiometric slabs in vacuum, at 0 K, with the film strained to the substrate. Indices are on the axes of each space group's standard setting. Each crystal was relaxed beforehand in r²SCAN+rVV10 in VASP. The learned potential PET-MAD ranked its faces and endings, and with D3 chose the arrangement, and but for magnetic metals and some other magnets set the film's thinning and inner displacements and each slab's far face, which DFT holds as they are. r²SCAN+rVV10 in our DFT code (PAW, 480 eV, dipole correction) relaxed up to 6 Å on each side of the interface, and the same atoms of each slab alone, for up to three pairs of endings. The values are those of the pair with the highest work of separation less the cost of its two cuts, which is the potential's less what the bare slabs gain in DFT.", "check_against_measurements": {"summary": "The works were compared with published values for 30 pairs. The 6 pairs of solid elements, whose values rest on estimated surface energies, were 0.27 J/m² off (root mean square), but the 24 of a metal on a carbide, nitride or boride, mostly measured as liquid drops and then raised by 28% (the median by which the solid metals' calculated surface energies exceed their liquids' measured surface tensions), were 1.3 J/m² too high on average, and their differences hardly beat predicting none (1.15 against 1.26 J/m²). The work functions of 41 faces, nearly all of elements, were 0.31 eV off, and 0.11 eV too low on average. Works between other compounds, and the distance, are unchecked. About a fifth of the library was added after this comparison: most of its magnets, ordered alloys and semimetals, every crystal of over 24 atoms, and those with Pr, Nd or a noble gas.", "properties": {"work of separation": {"bar": "missed, with an error in a change of 1.18 J/m², against a bar of 0.45 and 1.44 for predicting no change", "least_change_taken_as_resolved": "1.45 J/m²"}, "contact potential": {"bar": "missed, with an error in a change of 0.41 eV, against a bar of 0.30 and 0.82 for predicting no change", "least_change_taken_as_resolved": "0.45 eV"}}}, "warnings": ["Nothing tests how far the two crystals would react in time, or whether this interface could be grown. Other faces, endings or oxygen contents can give very different values."], "substrate": {"formula": "BaAg2", "space_group": "Imma", "lattice_lengths_A": [4.95, 7.989, 8.359], "face": "(112)", "cells_in_the_ending": 1, "outer_planes_before_relaxing": "Ag, BaAg at 0.4 Å, BaAg at 1.2 Å, Ag at 1.6 Å", "on_the_relaxed_bare_face": "each element's outermost atom lies at a depth of 0.0 Å for Ag and 0.1 Å for Ba", "bare_work_function_eV": 2.82}, "film": {"formula": "HfB2", "space_group": "P6/mmm", "lattice_lengths_A": [3.133, 3.133, 3.475], "face": "(10-11)", "cells_in_the_ending": 1, "outer_planes_before_relaxing": "B, Hf at 0.4 Å, B at 0.7 Å, B at 2.1 Å", "on_the_relaxed_bare_face": "each element's outermost atom lies at a depth of 0.0 Å for B and 0.3 Å for Hf", "note": "The lattice lengths are the unstrained crystal's, and the bare levels the strained film's.", "bare_work_function_eV": 4.38}, "fit": "4 cells of HfB₂(10-11) on 1 of BaAg₂(112), with [1-210] along [11-1], in 55.7 Å² and 96 atoms; the film is strained by +0.6% and +0.3% in the plane and +0.1% along its normal", "values": {"work_of_separation_J_per_m2": 1.86, "shortest_distance_across_A": 2.41, "contact_potential_eV": 1.56}, "standard_errors": {}, "definitions": {"work_of_separation_J_per_m2": "The energy to part the interface into two relaxed slabs, with the film still strained.", "shortest_distance_across_A": "The shortest distance between an atom of the substrate and one of the film.", "contact_potential_eV": "The film's work function less the substrate's, on the bare faces that join."}, "search": ["the learned potential PET-MAD, with D3's dispersion, relaxed 48 placings of 3 pairs of endings, and has a work of separation of 2.19 J/m² for this one", "BaAg₂ ends, before relaxing and in one cell of its face, in Ag, BaAg at 0.4 Å, BaAg at 1.2 Å, Ag at 1.6 Å", "HfB₂ ends, before relaxing and in one cell of its face, in B, Hf at 0.4 Å, B at 0.7 Å, B at 2.1 Å"], "other_endings": ["in the same DFT with BaAg₂ ending in BaAg, BaAg at 0.9 Å, Ag at 1.3 Å, Ag at 2.6 Å, which ranks 0.19 J/m² behind: contact potential +1.78 eV and work of separation 1.75 J/m², with a bare work function of 2.60 eV for BaAg₂ and B–Ag nearest across (its joined cell's furthest atom, of Ba, moved 1.03 Å)", "in the same DFT with BaAg₂ ending in BaAg, Ag at 0.5 Å, Ag at 1.8 Å, BaAg at 2.2 Å, which ranks 0.26 J/m² behind: contact potential +1.77 eV and work of separation 1.68 J/m², with a bare work function of 2.61 eV for BaAg₂ and B–Ag nearest across (its joined cell's furthest atom, of Ag, moved 1.54 Å; less sure, for a rearranged joined cell and a slab that may have changed form)"], "bonding": "shortest distance across 2.41 Å (B–Ag, the film's atom first); contacts within 1.17 times their covalent radii and 0.7 Å of both atoms' shortest: B–Ag 10.8 per nm² at 2.41–2.67 Å, B–Ba 3.6 per nm² at 2.69–3.41 Å, Hf–Ag 10.8 per nm² at 2.82–3.10 Å, Hf–Ba 3.6 per nm² at 3.64–3.65 Å", "structure": {"cell_A": [[6.289, 0.0, 0.0], [3.127, 8.863, 0.0], [0.0, 0.0, 36.0]], "symbols": "Ag Ba Ag Ag Ba Ag Ag Ba Ag Ag Ba Ag Ag Ba Ag Ag Ba Ag Ag Ba Ag Ag Ba Ag B Hf B B Hf B B Hf B B Hf B B Hf B B Hf B B Hf B B Hf B B Hf B B Hf B B Hf B B Hf B B Hf B B Hf B B Hf B B Hf B B Hf B B Hf B B Hf B B Hf B B Hf B B Hf B B Hf B B Hf B", "substrate_atoms": 24, "positions_from_the_learned_potential_A": [[6.51, 5.94, 6.51], [2.06, 0.15, 6.67], [2.09, 3.94, 6.91], [8.34, 7.98, 7.5], [5.18, 2.79, 7.59], [3.99, 5.96, 7.83], [2.05, 2.42, 9.26], [7.2, 5.64, 9.63], [3.97, 0.41, 9.71], [4.0, 4.55, 10.37], [3.91, 8.17, 10.56], [5.93, 2.49, 10.86], [7.09, 7.92, 12.27], [2.84, 2.26, 12.42], [2.73, 5.79, 12.81], [5.81, 1.1, 13.4], [5.8, 4.71, 13.33], [4.69, 7.76, 13.91], [3.21, 4.65, 15.89], [7.98, 7.54, 15.6], [5.02, 2.25, 16.01], [4.82, 6.94, 16.63], [1.9, 1.58, 15.78], [6.54, 4.64, 16.31], [1.71, 1.89, 29.49], [3.27, 3.75, 29.23], [3.28, 1.25, 29.02], [3.28, 0.1, 27.48], [1.7, 2.03, 27.1], [3.27, 3.95, 26.8], [3.27, 2.83, 25.35], [3.28, 0.34, 25.0], [1.7, 2.28, 24.65], [1.71, 1.15, 23.22], [3.28, 3.1, 22.87], [3.29, 0.6, 22.53], [1.7, 3.91, 21.08], [1.7, 1.41, 20.8], [3.28, 3.34, 20.38], [3.27, 2.2, 18.89], [1.72, 4.12, 18.63], [1.7, 1.59, 18.47], [3.27, 6.32, 29.49], [4.84, 8.18, 29.23], [4.84, 5.69, 29.02], [4.84, 4.53, 27.48], [3.27, 6.46, 27.1], [4.83, 8.39, 26.8], [4.84, 7.27, 25.35], [4.84, 4.77, 25.0], [3.27, 6.71, 24.65], [3.27, 5.59, 23.22], [4.84, 7.52, 22.87], [4.84, 5.03, 22.51], [3.26, 8.34, 21.09], [3.27, 5.84, 20.74], [4.83, 7.77, 20.4], [4.84, 6.63, 18.96], [3.28, 8.57, 18.66], [3.26, 6.06, 18.3], [4.85, 1.89, 29.49], [6.42, 3.75, 29.23], [6.42, 1.25, 29.02], [0.14, 0.1, 27.48], [4.85, 2.03, 27.1], [6.42, 3.95, 26.8], [6.42, 2.83, 25.35], [0.14, 0.34, 25.0], [4.85, 2.28, 24.65], [4.85, 1.15, 23.22], [6.42, 3.1, 22.87], [6.42, 0.6, 22.53], [4.84, 3.91, 21.07], [4.85, 1.41, 20.75], [6.41, 3.35, 20.37], [6.43, 2.2, 18.9], [4.82, 4.13, 18.57], [4.84, 1.57, 18.29], [6.41, 6.32, 29.49], [7.98, 8.18, 29.23], [7.99, 5.69, 29.02], [1.7, 4.53, 27.48], [6.41, 6.46, 27.1], [7.98, 8.39, 26.8], [7.98, 7.27, 25.35], [1.7, 4.77, 25.0], [6.41, 6.71, 24.65], [6.41, 5.59, 23.22], [7.98, 7.52, 22.87], [7.99, 5.03, 22.52], [6.41, 8.34, 21.1], [6.42, 5.84, 20.74], [7.98, 7.77, 20.39], [7.99, 6.66, 18.86], [6.39, 8.57, 18.67], [6.42, 6.08, 18.32]], "relaxed_positions_A": [[6.51, 5.94, 6.51], [2.06, 0.15, 6.67], [2.09, 3.94, 6.91], [8.34, 7.98, 7.5], [5.18, 2.79, 7.59], [3.99, 5.96, 7.83], [2.05, 2.42, 9.26], [7.2, 5.64, 9.63], [3.97, 0.41, 9.71], [4.0, 4.55, 10.37], [3.91, 8.17, 10.56], [5.93, 2.49, 10.86], [7.08, 7.94, 12.28], [2.84, 2.27, 12.42], [2.7, 5.81, 12.77], [5.83, 1.08, 13.36], [5.74, 4.75, 13.38], [4.7, 7.84, 13.91], [3.27, 4.67, 16.03], [7.99, 7.51, 15.6], [4.98, 2.3, 16.0], [4.84, 7.0, 16.62], [1.84, 1.66, 15.8], [6.52, 4.65, 16.34], [1.72, 1.86, 29.53], [3.28, 3.72, 29.28], [3.29, 1.23, 29.06], [3.29, 0.08, 27.53], [1.71, 2.01, 27.14], [3.28, 3.93, 26.84], [3.28, 2.81, 25.39], [3.29, 0.31, 25.04], [1.71, 2.25, 24.7], [1.72, 1.13, 23.27], [3.29, 3.07, 22.91], [3.29, 0.57, 22.57], [1.71, 3.89, 21.11], [1.71, 1.39, 20.83], [3.29, 3.31, 20.4], [3.28, 2.17, 18.93], [1.73, 4.12, 18.67], [1.72, 1.57, 18.49], [3.28, 6.29, 29.53], [4.85, 8.15, 29.28], [4.85, 5.66, 29.06], [4.85, 4.51, 27.53], [3.27, 6.44, 27.14], [4.84, 8.36, 26.84], [4.85, 7.24, 25.39], [4.85, 4.74, 25.04], [3.28, 6.68, 24.7], [3.28, 5.56, 23.27], [4.85, 7.5, 22.91], [4.85, 5.0, 22.56], [3.27, 8.32, 21.13], [3.27, 5.81, 20.77], [4.84, 7.74, 20.42], [4.85, 6.6, 18.99], [3.28, 8.57, 18.7], [3.27, 6.06, 18.31], [4.86, 1.86, 29.53], [6.43, 3.72, 29.28], [6.43, 1.23, 29.06], [0.14, 0.08, 27.53], [4.86, 2.01, 27.14], [6.43, 3.93, 26.84], [6.43, 2.81, 25.39], [0.14, 0.31, 25.04], [4.86, 2.25, 24.7], [4.86, 1.13, 23.27], [6.42, 3.07, 22.91], [6.43, 0.57, 22.57], [4.86, 3.89, 21.11], [4.86, 1.39, 20.77], [6.42, 3.32, 20.4], [6.44, 2.17, 18.93], [4.85, 4.11, 18.62], [4.85, 1.56, 18.3], [6.42, 6.29, 29.53], [7.99, 8.15, 29.28], [8.0, 5.66, 29.06], [1.71, 4.51, 27.53], [6.42, 6.44, 27.14], [7.99, 8.36, 26.84], [7.99, 7.24, 25.39], [1.71, 4.74, 25.04], [6.42, 6.68, 24.7], [6.42, 5.56, 23.27], [7.99, 7.5, 22.91], [8.0, 5.0, 22.56], [6.42, 8.32, 21.13], [6.43, 5.81, 20.77], [7.99, 7.74, 20.42], [8.0, 6.64, 18.9], [6.41, 8.56, 18.71], [6.43, 6.08, 18.32]], "largest_force_eV_per_A": 0.02}, "run_times": ["structure search with the learned potential PET-MAD and D3 (96 atoms): 168 s on 16 vCPUs (Intel Xeon).", "r²SCAN+rVV10 relaxation of a slab in our DFT code, 7 runs (24 to 96 atoms): 31 to 670 s each on 16 vCPUs (AMD EPYC, Intel Xeon).", "r²SCAN+rVV10 single point of a slab in our DFT code, 7 runs (24 to 96 atoms): 28 to 344 s each on 16 vCPUs (AMD EPYC, Intel Xeon)."]}